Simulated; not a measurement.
{"formula": "Sr2MgPuO6", "space_group": "P2_1/c", "property": "a calculation that gave no result", "of": {"calculation": "an absorption spectrum", "settings": {"gap": "HSE06", "wavelength": 589, "thickness": 500}}, "method": {"name": "an absorption spectrum, for the crystal as relaxed in r²SCAN", "program": "dft"}, "notes": ["The remaining notes are on the crystal's structure and ground state.", "Where empty 5f levels set the gap, that in r²SCAN can be far narrower than a hybrid functional's, and we haven't tested it against measurement.", "With spin–orbit coupling a gap in r²SCAN is usually too narrow, so it needn't be nearer the real one than the gap without."], "caution": "The crystal's structure or ground state is in some doubt; see the notes after the results.", "structure": {"cell": {"a": 5.765, "b": 5.778, "c": 9.909, "beta": 125.28}, "sites": [["Sr", "4e", 0.2411, 0.0291, 0.7486], ["Mg", "2a", 0, 0, 0], ["Pu", "2d", 0.5, 0, 0.5], ["O", "4e", 0.1839, 0.2156, 0.4652], ["O", "4e", 0.2476, 0.7188, 0.4629], ["O", "4e", 0.3238, 0.014, 0.2557]], "relaxed_in": "r²SCAN", "starting_structure": "a calculated one from the Alexandria database"}, "ground_state": {"method": "r²SCAN", "program": "dft", "energy_above_hull_meV_per_atom": 11, "magnetic_order": "none"}, "notes_on_the_results": {"notes": ["The electrons settled in another state when the spectrum was calculated.", "The remaining notes are on the crystal's structure and ground state.", "No moments are counted, by the atomic spheres and the net moment, but the run that gives the ground state's energy is spin-polarised, which the real crystal may not be. Its spin density's absolute value adds up to 0.14 μB per atom. Other results here may be for a state without spin.", "The ground state's band edges weren't searched for again with spin–orbit coupling, so its gap with that may be too wide."]}, "run_times": {"this_calculation": ["r²SCAN single point with independent-particle optics (40 atoms, 36 k-points, 1 k-point for the optics, 144 empty bands): 62 s on 16 vCPUs (Intel Xeon)."]}}